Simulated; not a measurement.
{"series": "Adatoms on Ru(0001) with Pd in a quarter of its top layer", "what_changes": "the adatom", "about": "These values are gathered from the members' own records, and the series may have further members that aren't given here. A pair of members is compared in the methods that have both. The methods disagree on it if two put it in opposite orders, each by more than any stated margin, and it's otherwise too close to tell if one is within that margin. Signs are counted likewise. A percentage is null where the mean size is within the margin. Agreement between methods doesn't show that they're right.", "quantities": [{"quantity": "barrier for hopping, in the easiest direction, in eV", "methods_and_checks": ["Plane-wave PAW in the DFT code. Sites and paths were searched on a learned potential that was corrected to each member's first method, and were converged in every semilocal one, while any hybrid's values are single points. A barrier for hopping is the highest saddle on the lowest route that was found from the adatom's lowest site to a copy of it, less that site's energy. On flat faces, mostly of metals, r²SCAN+rVV10's barriers have a median error of 26% against 87 measurements, which misses our mark of 20%. No strained, capped, alloyed or partly covered metal was among them."], "members": [{"member": "Co", "r²SCAN+rVV10": 0.494, "PBEsol": 0.884, "RPBE": 0.718}, {"member": "Cu", "r²SCAN+rVV10": 0.314, "PBEsol": 0.322, "RPBE": 0.284}, {"member": "Mo", "r²SCAN+rVV10": 1.589, "PBEsol": 1.517, "RPBE": 1.49}, {"member": "Ru", "r²SCAN+rVV10": 1.248, "PBEsol": 1.507, "RPBE": 1.382}, {"member": "W", "r²SCAN+rVV10": 1.763, "PBEsol": 1.676, "RPBE": 1.659}], "agreement": {"margin": 0.02, "all methods": {"on_each_member's_sign": {"agree": 5, "disagree": 0}, "on_each_pair's_order": {"agree": 9, "disagree": 0, "too_close_to_tell": 1}}, "PBEsol against r²SCAN+rVV10": {"on_each_member's_sign": {"agree": 5, "disagree": 0}, "on_each_pair's_order": {"agree": 9, "disagree": 0, "too_close_to_tell": 1}, "mean_difference": 0.0996, "mean_absolute_difference_as_percent_of_the_mean_size": 15.1, "mean_absolute_difference_in_changes_between_members_as_percent_of_their_mean_size": 32.2}, "RPBE against r²SCAN+rVV10": {"on_each_member's_sign": {"agree": 5, "disagree": 0}, "on_each_pair's_order": {"agree": 10, "disagree": 0}, "mean_difference": 0.025, "mean_absolute_difference_as_percent_of_the_mean_size": 10.9, "mean_absolute_difference_in_changes_between_members_as_percent_of_their_mean_size": 22.3}}}, {"quantity": "adsorption energy, in eV", "methods_and_checks": ["Plane-wave PAW in the DFT code. Sites and paths were searched on a learned potential that was corrected to each member's first method, and were converged in every semilocal one, while any hybrid's values are single points. An adsorption energy is from the clean slab and the free atom, and is negative where the atom binds. Against 26 measured adsorption energies of metal atoms, nearly all on metals, r²SCAN+rVV10's median error is 26% (0.53 eV; always guessing the measured median gives 15%), and it binds too strongly in 21. That misses our mark of 10%."], "members": [{"member": "Co", "r²SCAN+rVV10": -4.024, "PBEsol": -4.892, "RPBE": -3.592}, {"member": "Cu", "r²SCAN+rVV10": -3.591, "PBEsol": -3.581, "RPBE": -2.742}, {"member": "Mo", "r²SCAN+rVV10": -5.138, "PBEsol": -6.206, "RPBE": -4.885}, {"member": "Ru", "r²SCAN+rVV10": -5.467, "PBEsol": -6.469, "RPBE": -4.986}, {"member": "W", "r²SCAN+rVV10": -6.939, "PBEsol": -7.773, "RPBE": -6.417}], "agreement": {"margin": 0.02, "all methods": {"on_each_member's_sign": {"agree": 5, "disagree": 0}, "on_each_pair's_order": {"agree": 10, "disagree": 0}}, "PBEsol against r²SCAN+rVV10": {"on_each_member's_sign": {"agree": 5, "disagree": 0}, "on_each_pair's_order": {"agree": 10, "disagree": 0}, "mean_difference": -0.752, "mean_absolute_difference_as_percent_of_the_mean_size": 15.0, "mean_absolute_difference_in_changes_between_members_as_percent_of_their_mean_size": 28.6}, "RPBE against r²SCAN+rVV10": {"on_each_member's_sign": {"agree": 5, "disagree": 0}, "on_each_pair's_order": {"agree": 10, "disagree": 0}, "mean_difference": 0.507, "mean_absolute_difference_as_percent_of_the_mean_size": 10.1, "mean_absolute_difference_in_changes_between_members_as_percent_of_their_mean_size": 15.8}}}]}